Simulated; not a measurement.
{"material": "amorphous B₅₆Al₂₃Na₂₁ oxide", "family": "silicate glasses and oxynitrides", "design": {"base": "B", "second": "Na", "second_percent": 21, "third": "Al", "third_percent": 23, "fourth": null, "fourth_percent": 0, "nitrogen": 0}, "nominal_atomic_percent": {"Al": 10.04, "B": 24.45, "Na": 9.17, "O": 56.33}, "method": "One cell of this glass, which learned potentials quenched from the melt and DFT then relaxed. One cell's values scatter about the glass's. Springs kept the hot anions from pairing. So fast a quench leaves more disorder than a real glass has, and the composition may really crystallise or unmix. VASP then calculated the cells in r²SCAN+rVV10 at one k-point, without spin. A cell counts as relaxed if no force is over 0.15 eV/Å. A learned potential proposes how the ions follow a strain or a field, and directions in which it slides are pinned. That can leave one cell's modulus a fifth too high. The moduli are Voigt's averages, an upper bound. Neighbours are counted within 1.32 times the cation's usual distance to its three nearest anions, and their means are over the cations. The mean bond length averages each kind of bond's median. The formation energy is from the elements' crystals and molecules, whose runs had their own cutoff and k-meshes, with no correction. The electrons' responses are plain r²SCAN's. The spectrum is of independent electrons on a finer mesh, with the empty bands raised by HSE06's shift. Tauc's line is fitted where α is 30,000 to 200,000 per cm, and no gap is given where it ends well below the cells' lowest transitions. The index is at 633 nm, from ε∞ in a finite field, with that spectrum's dispersion.", "check_against_measurements": {"summary": "Against measurements on dense films and bulk glasses of oxides and oxynitrides, this method's mean error, and its root-mean-square error in a change, were: density 1% low and 5% (45 cases); Young's modulus 18% low and 21% (29 cases); index 1% high and 3% (34 cases); dielectric constant κ 3% low and 37% (76 cases); Tauc gap 13% low and 23% (31 cases, and 1 with no value). Over amorphous materials of all sorts, they were 1% high and 2% for 50 bond lengths, and 1% high and 13% for 53 coordination numbers. No formation energy or thermal conductivity was compared.", "properties": {"density": {"bar": "met", "least_change_taken_as_resolved": "12%"}, "Young's modulus": {"bar": "missed, with an error in a change of 21% (23% among films), against a bar of 11% and 64% for predicting no change", "least_change_taken_as_resolved": "26%"}, "refractive index": {"bar": "missed, with an error in a change of 4.1% among films, against a bar of 3.5% and 19% for predicting no change", "least_change_taken_as_resolved": "7%"}, "dielectric constant κ": {"bar": "missed, with an error in a change of 37% (45% among films), against a bar of 15% and 90% for predicting no change", "least_change_taken_as_resolved": "57%"}, "Tauc gap": {"bar": "missed, with an error in a change of 23%, against a bar of 9% and 39% for predicting no change", "least_change_taken_as_resolved": "26%"}, "mean bond length": {"bar": "missed, with an error in a change of 2.7% among films, against a bar of 2% and 22% for predicting no change", "least_change_taken_as_resolved": "4%"}, "mean coordination number": {"bar": "missed, with an error in a change of 13% (15% among films), against a bar of 10% and 69% for predicting no change", "least_change_taken_as_resolved": "17%"}}}, "atoms_in_the_cell": {"Al": 11, "B": 24, "Na": 9, "O": 57}, "density_g_per_cm3": 2.066, "youngs_modulus_gpa": 38.102, "mean_coordination": 3.75, "mean_bond_length_angstrom": 1.767, "formation_energy_ev_per_atom": -2.659, "bulk_modulus_gpa": 26.789, "shear_modulus_gpa": 15.084, "failures": [], "structure_from_the_learned_potential": {"cubic_cell_side_angstrom": 11.064, "positions_angstrom": {"Al": [[0.093, 6.189, 10.558], [6.184, 10.826, 7.334], [9.348, 1.008, 0.695], [3.117, 5.083, 0.613], [0.755, 5.419, 2.376], [6.423, 2.287, 8.041], [10.329, 7.936, 1.896], [6.732, 10.823, 10.378], [7.156, 8.329, 8.905], [4.917, 4.653, 7.122], [6.995, 7.424, 2.348]], "B": [[2.058, 8.029, 9.943], [3.46, 6.236, 8.966], [5.616, 8.155, 6.796], [3.126, 2.607, 1.915], [8.398, 6.603, 10.912], [9.029, 2.334, 8.231], [4.018, 2.013, 6.413], [5.769, 0.391, 1.873], [7.263, 2.357, 1.921], [7.913, 10.539, 5.21], [3.085, 6.13, 3.021], [10.731, 0.953, 9.398], [1.803, 0.458, 2.363], [8.982, 9.872, 7.232], [10.775, 10.746, 2.958], [4.976, 9.462, 3.055], [9.277, 4.456, 9.731], [8.859, 9.356, 3.33], [10.89, 3.292, 3.695], [1.44, 9.668, 0.684], [4.363, 7.76, 4.524], [6.152, 6.189, 4.956], [0.286, 10.178, 7.957], [5.259, 3.73, 1.862]], "Na": [[9.903, 9.16, 10.158], [0.852, 0.794, 5.676], [6.121, 5.022, 10.228], [2.471, 3.294, 4.735], [0.992, 3.244, 10.454], [5.369, 1.333, 4.415], [4.507, 8.623, 0.189], [3.136, 10.107, 6.131], [8.551, 4.703, 1.707]], "O": [[10.574, 4.853, 9.596], [0.131, 2.673, 4.716], [1.178, 5.417, 0.657], [2.285, 9.068, 10.84], [0.019, 6.834, 2.929], [6.809, 0.02, 5.682], [2.222, 5.085, 3.296], [4.379, 2.837, 2.491], [6.7, 1.219, 2.468], [0.236, 9.16, 1.038], [6.788, 6.424, 3.799], [0.828, 7.517, 9.739], [5.404, 7.527, 5.465], [3.201, 1.258, 5.679], [4.87, 4.649, 1.001], [4.959, 10.798, 2.814], [1.993, 10.833, 1.203], [10.172, 1.535, 8.263], [1.18, 10.152, 7.037], [5.922, 5.157, 5.713], [3.314, 5.306, 9.95], [10.211, 9.567, 3.449], [9.066, 10.32, 5.938], [2.629, 3.329, 0.917], [10.621, 1.502, 10.638], [7.875, 10.043, 3.915], [10.676, 4.029, 2.664], [8.389, 5.157, 10.498], [1.009, 10.988, 3.365], [3.192, 7.579, 9.327], [6.384, 7.432, 7.605], [5.599, 0.263, 0.573], [4.149, 9.04, 4.102], [5.137, 9.406, 6.973], [5.69, 8.585, 2.32], [8.384, 10.897, 10.94], [8.334, 7.454, 9.785], [6.171, 9.233, 9.964], [3.732, 6.658, 4.139], [6.611, 3.559, 2.144], [7.364, 6.655, 0.86], [6.415, 0.702, 8.905], [3.949, 5.975, 7.744], [3.896, 3.382, 6.456], [0.392, 10.87, 9.213], [9.814, 6.856, 0.498], [10.08, 9.527, 7.931], [8.409, 2.401, 1.246], [8.044, 2.106, 7.355], [2.397, 1.651, 2.602], [5.877, 3.87, 8.349], [7.74, 9.705, 7.818], [8.592, 8.309, 2.488], [10.098, 0.531, 2.2], [8.81, 3.289, 9.203], [3.315, 6.525, 1.762], [5.196, 1.442, 6.978]]}}, "structure_relaxed_by_dft": {"cubic_cell_side_angstrom": 11.042, "positions_angstrom": {"Al": [[0.092, 6.152, 10.49], [6.111, 10.797, 7.325], [9.353, 1.006, 0.722], [3.153, 5.108, 0.606], [0.779, 5.383, 2.317], [6.408, 2.281, 8.008], [10.323, 7.872, 1.857], [6.721, 10.829, 10.376], [7.107, 8.309, 8.92], [4.916, 4.647, 7.078], [7.007, 7.447, 2.345]], "B": [[2.038, 8.03, 9.867], [3.493, 6.264, 8.906], [5.551, 8.123, 6.828], [3.149, 2.609, 1.878], [8.364, 6.565, 10.884], [8.988, 2.306, 8.196], [3.987, 2.004, 6.389], [5.778, 0.447, 1.885], [7.29, 2.362, 1.98], [7.865, 10.507, 5.223], [3.095, 6.154, 2.967], [10.695, 0.945, 9.395], [1.814, 0.461, 2.353], [8.927, 9.853, 7.24], [10.784, 10.719, 2.997], [4.974, 9.474, 3.032], [9.219, 4.401, 9.719], [8.874, 9.323, 3.365], [10.876, 3.227, 3.611], [1.437, 9.643, 0.674], [4.365, 7.758, 4.504], [6.154, 6.209, 4.958], [0.252, 10.14, 7.961], [5.277, 3.746, 1.917]], "Na": [[9.854, 9.126, 10.175], [0.834, 0.777, 5.668], [6.051, 4.995, 10.227], [2.458, 3.283, 4.691], [1.009, 3.23, 10.443], [5.335, 1.319, 4.414], [4.475, 8.483, 0.201], [3.086, 10.069, 6.111], [8.549, 4.714, 1.727]], "O": [[10.52, 4.798, 9.572], [0.122, 2.62, 4.645], [1.209, 5.397, 0.595], [2.265, 9.051, 10.784], [0.039, 6.784, 2.9], [6.744, 11.038, 5.677], [2.269, 5.061, 3.203], [4.394, 2.814, 2.493], [6.724, 1.225, 2.534], [0.235, 9.128, 1.053], [6.8, 6.475, 3.811], [0.813, 7.488, 9.68], [5.383, 7.513, 5.474], [3.155, 1.247, 5.668], [4.88, 4.708, 1.105], [4.936, 10.808, 2.78], [1.993, 10.806, 1.195], [10.127, 1.498, 8.243], [1.146, 10.117, 7.037], [5.942, 5.154, 5.695], [3.473, 5.384, 9.952], [10.207, 9.578, 3.539], [9.024, 10.353, 5.965], [2.698, 3.331, 0.855], [10.598, 1.522, 10.623], [7.842, 9.942, 3.953], [10.702, 3.982, 2.585], [8.334, 5.116, 10.483], [1.051, 10.961, 3.378], [3.162, 7.604, 9.215], [6.291, 7.395, 7.66], [5.637, 0.403, 0.573], [4.158, 9.04, 4.087], [5.062, 9.374, 6.998], [5.7, 8.6, 2.302], [8.383, 10.89, 10.923], [8.302, 7.421, 9.761], [6.152, 9.231, 9.999], [3.737, 6.662, 4.096], [6.633, 3.57, 2.184], [7.354, 6.649, 0.871], [6.42, 0.703, 8.88], [3.906, 5.951, 7.666], [3.896, 3.38, 6.401], [0.365, 10.83, 9.222], [9.804, 6.801, 0.474], [10.018, 9.495, 7.946], [8.437, 2.401, 1.304], [8.022, 2.118, 7.287], [2.375, 1.678, 2.555], [5.852, 3.861, 8.32], [7.676, 9.652, 7.798], [8.631, 8.3, 2.476], [10.114, 0.509, 2.209], [8.739, 3.235, 9.193], [3.289, 6.6, 1.713], [5.149, 1.424, 6.982]]}}, "run_times": ["melt and quench on the learned potential PET-MAD-S 1.6 (with VASP's single points, to correct its pressure), 6 runs (100 to 101 atoms): 2,923 to 7,580 s each on 4 vCPUs (AMD EPYC, Intel Xeon).", "r²SCAN+rVV10 relaxation in VASP, 6 runs (100 to 101 atoms): 648 to 2,015 s each on 16 vCPUs (AMD EPYC, Intel Xeon).", "r²SCAN response to a field in VASP, 4 runs (100 to 101 atoms): 761 to 1,367 s each on 16 vCPUs (AMD EPYC, Intel Xeon).", "r²SCAN+rVV10 force constants in VASP, 4 runs (100 to 101 atoms): 742 to 1,120 s each on 16 vCPUs (AMD EPYC).", "r²SCAN+rVV10 elastic constants in VASP, 5 runs (100 to 101 atoms): 1,294 to 1,968 s each on 16 vCPUs (AMD EPYC, Intel Xeon).", "HSE06 levels in VASP, 4 runs (100 to 101 atoms): 113 to 189 s each on 16 vCPUs (AMD EPYC).", "r²SCAN optical spectrum in VASP, 4 runs (100 to 101 atoms): 393 to 718 s each on 16 vCPUs (AMD EPYC, Intel Xeon).", "r²SCAN response to a field in VASP (again, by damped steps, as the Born charges had missed their sum rule), 2 runs (101 atoms): 1,929 to 2,398 s each on 16 vCPUs (AMD EPYC).", "r²SCAN+rVV10 elastic constants in VASP, with no result: 1,851 s on 16 vCPUs (AMD EPYC)."]}